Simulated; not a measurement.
{"formula": "NiPd14Te", "space_group": "Amm2", "property": "plasma frequency and Fermi velocity", "method": {"name": "r²SCAN", "program": "The DFT code and BoltzTraP2 26.3.1", "known_error": "In our tests on 28 metals, its plasma frequencies missed the measured ones by 13% in the median and were mostly too high, most of all in the magnets Fe and FeSn, at 1.7 and 2.6 times the measured."}, "notes": ["BoltzTraP2 interpolated the bands from 7168 irreducible k-points. The sums over the Fermi surface are at 300 K, without spin–orbit coupling. The plasma frequency is Drude's, unscreened. All electrons are taken to have one mean free path λ, which isn't calculated. Correlations that make electrons heavier are left out.", "These are the figures of the magnetic order that is given, and can change much with that order.", "The remaining notes are on the crystal's structure and ground state.", "r²SCAN can give a metal moments that are too large, or that the real one lacks, and can choose the wrong order."], "values": {"plasma_frequency_eV": 3.02, "rms_fermi_velocity_1e5_m_per_s": 2.11, "resistivity_times_mean_free_path_1e-16_ohm_m2": 13.5, "lowest_plasma_frequency_eV": 2.25, "highest_plasma_frequency_eV": 3.37, "resistivity_times_mean_free_path_along_best_axis_1e-16_ohm_m2": 11.0, "resistivity_times_mean_free_path_along_worst_axis_1e-16_ohm_m2": 20.3, "spin_polarisation_of_current_percent": -4}, "structure": {"cell": {"a": 9.083, "b": 5.602, "c": 9.504}, "sites": [["Ni", "2a", 0, 0, 0], ["Pd", "2b", 0.5, 0, 0.1493], ["Pd", "2b", 0.5, 0, 0.6518], ["Pd", "4c", 0.2499, 0, 0.826], ["Pd", "4c", 0.2558, 0, 0.3227], ["Pd", "4d", 0, 0.2485, 0.2569], ["Pd", "4e", 0.5, 0.2496, 0.9019], ["Pd", "8f", 0.2441, 0.248, 0.0737], ["Te", "2a", 0, 0, 0.504]], "relaxed_in": "r²SCAN", "starting_structure": "a calculated one from the Alexandria database"}, "ground_state": {"method": "r²SCAN", "program": "dft", "energy_above_hull_meV_per_atom": 49, "magnetic_order": "ferromagnetic"}, "notes_on_the_results": {"notes": ["The plasma frequency is 3.37 eV along b, 3.32 along c and 2.25 along a, with a root mean square of 3.02.", "The resistivity times λ is 11.0 × 10⁻¹⁶ Ω m² along b, 12.2 along c and 20.3 along a, with a harmonic mean of 13.5.", "The mean plasma frequency is 2.10 eV for the majority spin and 2.18 eV for the minority spin, which add in squares. In these sums the two spins have 0.29 and 0.90 states per eV and atom, with root-mean-square velocities of 2.94 and 1.75 × 10⁵ m/s. With one relaxation time, the current's spin polarisation is 4%, in favour of the minority spin."]}, "run_times": {"this_property": ["r²SCAN single point with band energies, 55 runs (16 atoms, 960 k-points, spin-polarised): from 1.8 min (bands at 160 k-points) to 10 min (bands at 271 k-points) on 16 vCPUs, summing to 3.5 h.", "BoltzTraP2, band interpolation and Boltzmann transport, 5 runs (16 atoms): from 7 s (38 bands, 72 irreducible k-points) to 57 s (39 bands, 2,712 irreducible k-points) on 4 vCPUs (Intel Xeon), summing to 1.7 min.", "BoltzTraP2, band interpolation and Boltzmann transport (16 atoms, 39 bands, 7,168 irreducible k-points): 3.4 min on 32 vCPUs (Intel Xeon).", "Together these used 58 vCPU-hours."]}}